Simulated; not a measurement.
{"fragment": "NH2N", "formula": "H2N2", "face": "Pt(111)", "about": "Part of a network of reactions for the thermal atomic layer deposition of Pt on itself. The slab was cut from the crystal at rev-vdW-DF2's lattice (a = 3.954 Å), and is 6.8 Å thick, with its lowest 50% of atoms held. In rev-vdW-DF2's tests of this slab with Cl, CO and an adatom, a finer k-mesh than the energies' moved an energy of adsorption by up to 0.02 eV (1.5%), a wider cell (where the site was the same) by 0.03 eV (1.7%), and more held layers by 0.04 eV (2.7%), where the percentages are of those energies' mean size.", "method": "Plane-wave PAW DFT. rev-vdW-DF2 made the structures and vibrations, from starts that learned potentials proposed, and r²SCAN+rVV10, optB88-vdW and RPBE are single points on those structures. optB88-vdW is close kin to rev-vdW-DF2, so their agreement shows little, and RPBE has no dispersion, so it binds large fragments too weakly. A star marks what is adsorbed. Each fragment is alone in its cell on a clean face, where a film that grows is crowded and rough. Energies are electronic, with no zero-point energy unless they say so. The slab is Pt76, with its lowest 38 atoms held, in a cell of 1.29 nm² by 22.5 Å, with a dipole correction. Its k-mesh is 2×2 shifted for structures and 3×3 shifted for energies, which are extrapolated from a Gaussian smearing of 0.2 eV. Each energy had a search for lower electronic states. rev-vdW-DF2's also tested for a magnet, and the other methods have spin only where it found one. Free molecules and solids were relaxed in rev-vdW-DF2 too, in cells and meshes of their own, and each method has one cutoff for them and the slab. Atoms count as bonded within 1.22 times the sum of their covalent radii plus 0.1 Å, and hollows of different stacking aren't told apart. Wavenumbers are with the slab held still, so by the reduced mass the stretch of a bond to one of its atoms is too low, by up to about half where that atom is much the lighter.", "search": "The learned potential PET-MAD relaxed 40 starts, which were made by docking it at random sites. It then tried 16 changes to the lowest. Another learned potential relaxed 96 more starts. DFT relaxed 2 of the proposed structures.", "known_errors": ["Against 9 binding energies of H, O and small molecules on Ru, Rh and Ir, derived from measurements, the mean absolute error was 0.33 eV (29% of the mean size) in rev-vdW-DF2, 0.49 (43%) in r²SCAN+rVV10, 0.33 (29%) in optB88-vdW and 0.29 (25%) in RPBE. In rev-vdW-DF2, all of them were too strong. RPBE's error is mostly that of NH₃ and two alkanes, which it binds too weakly or not at all. In rev-vdW-DF2, 7 differences between them of over 0.2 eV (0.61 on average) were 25% off, and 100% had the right sign. So rev-vdW-DF2 missed our pass mark (0.2 eV and 25%, with differences under 50% off and 85% right in sign). Trends between faces are barely tested. No measured case had a halogen, a precursor or a large ligand, or was on Mo or a compound.", "A random 75 early fragments were searched again, about three times as hard and from another seed. In rev-vdW-DF2 that found a state over 0.1 eV lower (3% of a mean formation energy) in 6 of them, by at most 0.8 eV. The larger ones among them had had about 50 to 65 starts on PET-MAD, where later ones have 112."], "first_starts_that_became_something_else_on_PET-MAD": {"N2* + 2 H*": 3}, "formation_energy_eV": {"reaction": "2 NH3(g) → NH2N* + 2 H2(g)", "rev-vdW-DF2": 1.37, "r²SCAN+rVV10": 1.37, "optB88-vdW": 1.39, "RPBE": 2.26, "range": "0.89 eV, 56% of their mean size (0.02 eV without RPBE)", "signs": "agree"}, "in_rev-vdW-DF2": {"bonded": "N to 3 Pt", "bonds_to_the_slab_Å": {"N1–Pt(s)": [2.02, 2.02, 2.05]}, "own_bonds_Å": {"N1–N2": 1.36, "N2–H3": 1.02, "N2–H4": 1.02}, "bader_charge_e": -0.23, "bader_charges_e": {"N1": -0.45, "N2": -0.59, "H3": 0.41, "H4": 0.41}, "work_function_eV": {"clean": 5.95, "with_it": 5.26}, "d_band_centre_of_the_bonded_atoms_when_clean_eV": -2.18, "largest_move_of_a_slab_atom_Å": 0.16, "wavenumbers_cm-1": "162 173 187 338 472 500 591 1140 1230 1563 3336 3457", "poses_and_their_eV_above_it_on_the_structures_mesh": [["N to 3 Pt", 0.0], ["N to 2 Pt; N to 1 Pt", 0.19]], "structure_Å": "N1 0.00 0.00 1.16; N2 0.01 -0.02 2.52; H3 -0.91 -0.22 2.92; H4 0.49 0.79 2.92; Pt(s) 1.70 0.24 0.09; Pt(s) -0.72 -1.56 0.09; Pt(s) -1.05 1.40 0.10"}, "run_times": ["a search for a fragment's poses with the learned potential PET-MAD (80 atoms): 256 s on 16 vCPUs (Intel Xeon).", "relaxations with a learned potential, and not DFT (80 atoms): 11 s on one shared H100.", "rev-vdW-DF2 relaxation of a slab, 3 runs (76 to 80 atoms): 85 to 163 s each on 16 vCPUs (AMD EPYC, Intel Xeon).", "rev-vdW-DF2 single point on a slab, with a search for lower electronic states, 3 runs (76 to 80 atoms): 46 to 482 s each on 16 vCPUs (AMD EPYC, Intel Xeon).", "r²SCAN+rVV10 single point on a slab, with a search for lower electronic states, 2 runs (76 to 80 atoms): 180 to 208 s each on 16 vCPUs (AMD EPYC).", "optB88-vdW single point on a slab, with a search for lower electronic states, 2 runs (76 to 80 atoms): 71 to 113 s each on 16 vCPUs (AMD EPYC, Intel Xeon).", "RPBE single point on a slab, with a search for lower electronic states, 2 runs (76 to 80 atoms): 78 to 87 s each on 16 vCPUs (AMD EPYC, Intel Xeon).", "rev-vdW-DF2 force constants of an adsorbate by finite differences in the DFT code (80 atoms): 592 s on 16 vCPUs (Intel Xeon)."]}